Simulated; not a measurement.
{"formula": "Ag3Cu3P2S8", "space_group": "P1", "property": "relaxed structure and formation energy", "method": {"name": "r²SCAN", "program": "dft", "known_error": "On compounds other than oxides and halides in our tests, it missed measured formation enthalpies by 0.06 eV per atom and volumes by 1.6% on average. Its competing phases and elements may have used one too. Put on one zero, their energies agreed within 0.13 meV per atom in nine of ten, but about one magnetic run in fifty ended in another state."}, "notes": ["The hull is built from a list of measured and predicted phases of these elements, in the same method. Most of those were relaxed by a learned potential and then loosely by DFT, which in a few left the potential's cell as it was.", "In our tests the cohesive energies of 22 transition metals missed by 0.4 eV per atom on average, and a compound carries its elements' errors in proportion.", "A label such as Ag1 counts that element's sites, in the structure's order.", "The formation energy is relative to fcc Ag, fcc Cu, black P (measured enthalpies usually start from red P or else from white P, which lies higher) and orthorhombic S₈.", "Our list of phases has no other structure of this formula, so none was compared.", "The relaxed crystal is itself among the listed phases, one from the Materials Project.", "r²SCAN puts Cu's and Ag's filled d levels too high, so such a compound's gap is typically 0.6 to 1.1 eV too narrow, and can close."], "values": {"formation_energy_eV_per_atom": -0.314, "energy_above_hull_meV_per_atom": 6, "cohesive_energy_eV_per_atom": 3.48, "band_gap_eV": 1.46, "gap_is_direct": false, "least_direct_gap_eV": 1.57, "density_g_per_cm3": 4.5, "volume_Å3_per_atom": 19.19, "magnetic_order": "none", "dimensions_of_bonding": 3, "is_polar": true, "nearest_neighbours_Å": {"P–S": 2.05, "Cu–S": 2.27, "Ag–S": 2.48}, "neighbours": {"Ag1 and Ag3": "4 S at 2.52 to 2.61 Å [AgS₄ tetrahedron, angles 103 to 114°]", "Ag2": "4 S at 2.48 to 2.56 Å [AgS₄ tetrahedron, angles 98 to 116°]", "Cu1": "4 S (2 at 2.27 and 2 at 2.29 Å) [CuS₄ tetrahedron, angles 102 to 116°]", "Cu2 and Cu3": "4 S at 2.29 to 2.34 Å [CuS₄ tetrahedron, angles 99 to 120°]", "P1 and P2": "4 S at 2.05 to 2.10 Å", "S1, S2, S3 and S7": "1 P at 2.09 to 2.10 Å, 2 Cu at 2.27 to 2.33 Å and 1 Ag at 2.52 to 2.59 Å", "S4, S5, S6 and S8": "1 P at 2.05 to 2.07 Å, 1 Cu at 2.27 to 2.34 Å and 2 Ag at 2.48 to 2.61 Å"}, "shortest_distances_of_other_pairs_Å": {"Ag–Cu": 3.43, "Ag–Ag": 3.61, "Cu–Cu": 3.82}, "lowest_mixture_of_other_formulas": [{"formula": "AgCu2PS4", "space_group": "Pmn2_1", "share_of_atoms": 0.75, "formation_energy_eV_per_atom": -0.338, "structure_is_from": "the Materials Project"}, {"formula": "Ag3PS4", "space_group": "Pmn2_1", "share_of_atoms": 0.25, "formation_energy_eV_per_atom": -0.266, "structure_is_from": "the Materials Project"}], "energy_above_that_mixture_meV_per_atom": 6}, "measured": ["Measured on Ag1.5Cu1.5PS4 (alloy, Pmn21): band gap 2.37 eV (diffuse reflectance)."], "structure": {"cell": {"a": 6.261, "b": 6.365, "c": 7.705, "alpha": 89.59, "beta": 89.63, "gamma": 89.48}, "sites": [["Ag", "1a", 0, 0, 0], ["Ag", "1a", 0.0079, 0.474, 0.7398], ["Ag", "1a", 0.4834, 0.2983, 0.4914], ["Cu", "1a", 0.0023, 0.4863, 0.2464], ["Cu", "1a", 0.4877, 0.8577, 0.7512], ["Cu", "1a", 0.494, 0.8416, 0.2468], ["P", "1a", 0.4944, 0.3482, 0.0019], ["P", "1a", 0.9805, 0.974, 0.4919], ["S", "1a", 0.313, 0.9351, 0.4967], ["S", "1a", 0.3624, 0.5026, 0.2161], ["S", "1a", 0.4001, 0.0326, 1.0012], ["S", "1a", 0.4005, 0.5022, 0.7772], ["S", "1a", 0.821, 0.363, 0.0141], ["S", "1a", 0.8521, 0.8471, 0.7159], ["S", "1a", 0.859, 0.8161, 0.278], ["S", "1a", 0.8894, 0.2846, 0.4752]], "relaxed_in": "r²SCAN", "before_relaxation": {"source": "a calculated one from the Materials Project", "space_group": "P1", "cell": {"a": 6.261, "b": 6.351, "c": 7.699, "alpha": 89.54, "beta": 89.65, "gamma": 89.52}, "sites": [["Ag", "1a", 0, 0, 0], ["Ag", "1a", 0.008, 0.4721, 0.7405], ["Ag", "1a", 0.4846, 0.2964, 0.4913], ["Cu", "1a", 0.001, 0.4881, 0.2456], ["Cu", "1a", 0.4905, 0.8581, 0.7471], ["Cu", "1a", 0.4918, 0.8401, 0.2455], ["P", "1a", 0.4935, 0.3471, 0.0012], ["P", "1a", 0.98, 0.9739, 0.4915], ["S", "1a", 0.3116, 0.9341, 0.4951], ["S", "1a", 0.3616, 0.5003, 0.2155], ["S", "1a", 0.3998, 0.0313, 0.9992], ["S", "1a", 0.4001, 0.5012, 0.7769], ["S", "1a", 0.8191, 0.3627, 0.0141], ["S", "1a", 0.8534, 0.8465, 0.7155], ["S", "1a", 0.8573, 0.817, 0.2781], ["S", "1a", 0.8898, 0.2846, 0.4751]]}}, "notes_on_the_results": {"notes": ["DFT reaches this structure both by itself and after a learned potential has taken the relaxation's first steps. No distortion of lower symmetry was looked for, except any that an order of spins or orbitals brings, so the crystal may be unstable against one.", "Through their 4 S, Ag1 and Ag3 each share corners with 2 Ag (Ag–S–Ag 91 to 104°), 6 Cu and 4 P. Through its 4 S, Ag2 shares corners with 4 Ag (Ag–S–Ag 91 to 104°), 4 Cu and 4 P. Through their 4 S, Cu1 and Cu2 each share corners with 6 Ag, 2 Cu (Cu–S–Cu 112 to 116°) and 4 P. Through its 4 S, Cu3 shares corners with 4 Ag, 4 Cu (Cu–S–Cu 112 to 116°) and 4 P. Through its 4 S, each P shares corners with 6 Ag and 6 Cu.", "No moments survive from a start with parallel spins.", "The band gap is indirect, from the zone-boundary point k = (0, 0.5, 0) to Γ. The least direct gap lies at Γ. Here k is in the reciprocal axes of the conventional cell."]}, "run_times": {"relaxation_and_ground_state": ["The learned potential PET-MAD, first guess at the structure, which DFT may not use (16 atoms): 13 s on 4 vCPUs (Intel Xeon).", "r²SCAN single point, 3 runs (16 atoms): from 12 s to 15 s (both of those: 36 k-points, spin-polarised) on 16 vCPUs (AMD EPYC), summing to 39 s.", "r²SCAN relaxation, 2 runs (16 atoms): 9 s (24 k-points, 4 steps) and 16 s (36 k-points, 6 steps) on 16 vCPUs (AMD EPYC).", "r²SCAN single point with band energies, 2 runs (16 atoms, 36 k-points): 9 s (bands at 29 k-points) and 20 s (bands at 111 k-points) on 16 vCPUs (AMD EPYC).", "Together these used 26 vCPU-minutes."]}}